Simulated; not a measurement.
{"formula": "TmNbO4", "space_group": "C2/c", "property": "infrared spectrum", "method": {"name": "r²SCAN, from the harmonic vibrations at Γ and the Born charges", "program": "our DFT code", "known_error": "In our tests of r²SCAN on 200 measured infrared and Raman lines of 41 crystals, half of the frequencies were within 1.6% and nine in ten within 7%, soft ones worst, but no intensity was compared with a measurement; none of those tests used our PAW files with 4f in the core."}, "notes": ["By symmetry, the optical modes are 8Ag + 10Bg, seen in Raman spectra alone; and 7Au + 8Bu, seen in infrared spectra alone.", "Only a few kinds of bond are examined in naming a mode's motion, so it may also stretch others.", "The lines are at their harmonic, transverse frequencies. Stability away from Γ wasn't calculated. Intensities are areas, averaged over directions and for a mole of the formula as it's written. A relative one has the largest as 100, and is null where symmetry forbids the line. Brackets give the direction of the field that is absorbed. Only the main shares of the kinetic energy are given.", "The remaining notes are on the crystal's structure and ground state.", "Tm is calculated as trivalent, with its 4f electrons held in the core, so their moment and levels are left out. Its PAW file is pslibrary's, regenerated with an added f projector that was set by agreement with VASP.", "Tm's empty 4f level may really lie below the conduction band, and narrow the gap.", "The gap in r²SCAN is usually too narrow, unless a real 4f level lies inside it."], "caution": "Some of these results are doubtful; see the notes after them.", "values": {"infrared_active_lines": 15, "strongest_line_cm-1": 585, "its_intensity_km_per_mol": 1490, "total_intensity_km_per_mol": 6378, "highest_polar_longitudinal_frequency_cm-1": 846, "lines": [{"frequency_cm-1": 118, "symmetry": "Bg", "relative_intensity": null, "raman_active": true, "kinetic_energy": "Tm 85%"}, {"frequency_cm-1": 119, "symmetry": "Ag", "relative_intensity": null, "raman_active": true, "kinetic_energy": "Tm 59%, Nb 31%"}, {"frequency_cm-1": 126, "symmetry": "Bg", "relative_intensity": null, "raman_active": true, "kinetic_energy": "Tm 92%"}, {"frequency_cm-1": 147, "symmetry": "Au (∥ b)", "relative_intensity": 0, "raman_active": false, "kinetic_energy": "Nb 50%, Tm 40%"}, {"frequency_cm-1": 157, "symmetry": "Bu (⊥ b)", "relative_intensity": 40, "raman_active": false, "kinetic_energy": "O 86%", "motion": "bends NbO₄ groups"}, {"frequency_cm-1": 167, "symmetry": "Bu (⊥ b)", "relative_intensity": 14, "raman_active": false, "kinetic_energy": "O 91%"}, {"frequency_cm-1": 181, "symmetry": "Ag", "relative_intensity": null, "raman_active": true, "kinetic_energy": "Tm 40%, Nb 32%, O 28%"}, {"frequency_cm-1": 185, "symmetry": "Bu (⊥ b)", "relative_intensity": 6, "raman_active": false, "kinetic_energy": "Tm 44%, Nb 41%, O 16%"}, {"frequency_cm-1": 196, "symmetry": "Bu (⊥ b)", "relative_intensity": 8, "raman_active": false, "kinetic_energy": "Tm 41%, Nb 38%, O 21%"}, {"frequency_cm-1": 196, "symmetry": "Bg", "relative_intensity": null, "raman_active": true, "kinetic_energy": "Nb 66%, O 19%, Tm 15%", "motion": "shifts NbO₄ groups"}, {"frequency_cm-1": 224, "symmetry": "Bg", "relative_intensity": null, "raman_active": true, "kinetic_energy": "Nb 65%, O 30%", "motion": "shifts NbO₄ groups"}, {"frequency_cm-1": 238, "symmetry": "Au (∥ b)", "relative_intensity": 31, "raman_active": false, "kinetic_energy": "O 90%", "motion": "bends NbO₄ groups"}, {"frequency_cm-1": 241, "symmetry": "Ag", "relative_intensity": null, "raman_active": true, "kinetic_energy": "O 98%", "motion": "turns NbO₄ groups"}, {"frequency_cm-1": 289, "symmetry": "Au (∥ b)", "relative_intensity": 1, "raman_active": false, "kinetic_energy": "O 100%", "motion": "turns NbO₄ groups"}, {"frequency_cm-1": 326, "symmetry": "Ag", "relative_intensity": null, "raman_active": true, "kinetic_energy": "O 99%", "motion": "bends NbO₄ groups"}, {"frequency_cm-1": 341, "symmetry": "Ag", "relative_intensity": null, "raman_active": true, "kinetic_energy": "O 82%, Nb 17%", "motion": "bends NbO₄ groups"}, {"frequency_cm-1": 343, "symmetry": "Bg", "relative_intensity": null, "raman_active": true, "kinetic_energy": "O 91%", "motion": "turns NbO₄ groups"}, {"frequency_cm-1": 344, "symmetry": "Bu (⊥ b)", "relative_intensity": 22, "raman_active": false, "kinetic_energy": "O 96%", "motion": "turns NbO₄ groups"}, {"frequency_cm-1": 386, "symmetry": "Bu (⊥ b)", "relative_intensity": 20, "raman_active": false, "kinetic_energy": "O 95%", "motion": "turns NbO₄ groups"}, {"frequency_cm-1": 389, "symmetry": "Bg", "relative_intensity": null, "raman_active": true, "kinetic_energy": "O 82%, Nb 17%", "motion": "turns NbO₄ groups"}, {"frequency_cm-1": 431, "symmetry": "Bg", "relative_intensity": null, "raman_active": true, "kinetic_energy": "O 97%", "motion": "bends NbO₄ groups"}, {"frequency_cm-1": 447, "symmetry": "Bg", "relative_intensity": null, "raman_active": true, "kinetic_energy": "O 100%", "motion": "stretches Tm–O"}, {"frequency_cm-1": 454, "symmetry": "Au (∥ b)", "relative_intensity": 32, "raman_active": false, "kinetic_energy": "O 91%", "motion": "bends NbO₄ groups"}, {"frequency_cm-1": 477, "symmetry": "Ag", "relative_intensity": null, "raman_active": true, "kinetic_energy": "O 99%", "motion": "bends NbO₄ groups"}, {"frequency_cm-1": 551, "symmetry": "Au (∥ b)", "relative_intensity": 5, "raman_active": false, "kinetic_energy": "O 98%", "motion": "bends NbO₄ groups"}, {"frequency_cm-1": 585, "symmetry": "Bu (⊥ b)", "relative_intensity": 100, "raman_active": false, "kinetic_energy": "O 75%, Nb 24%", "motion": "stretches Nb–O antisymmetrically"}, {"frequency_cm-1": 635, "symmetry": "Au (∥ b)", "relative_intensity": 50, "raman_active": false, "kinetic_energy": "O 92%", "motion": "stretches Nb–O antisymmetrically"}, {"frequency_cm-1": 660, "symmetry": "Bu (⊥ b)", "relative_intensity": 93, "raman_active": false, "kinetic_energy": "O 82%, Nb 18%", "motion": "stretches Nb–O antisymmetrically"}, {"frequency_cm-1": 675, "symmetry": "Bg", "relative_intensity": null, "raman_active": true, "kinetic_energy": "O 90%", "motion": "stretches Nb–O antisymmetrically"}, {"frequency_cm-1": 695, "symmetry": "Ag", "relative_intensity": null, "raman_active": true, "kinetic_energy": "O 88%", "motion": "stretches Nb–O antisymmetrically"}, {"frequency_cm-1": 714, "symmetry": "Bg", "relative_intensity": null, "raman_active": true, "kinetic_energy": "O 86%", "motion": "stretches Nb–O antisymmetrically"}, {"frequency_cm-1": 792, "symmetry": "Au (∥ b)", "relative_intensity": 5, "raman_active": false, "kinetic_energy": "O 99%", "motion": "stretches Nb–O symmetrically"}, {"frequency_cm-1": 814, "symmetry": "Ag", "relative_intensity": null, "raman_active": true, "kinetic_energy": "O 96%", "motion": "stretches Nb–O"}]}, "structure": {"cell": {"a": 7.015, "b": 10.822, "c": 5.054, "beta": 132.14}, "sites": [["Tm", "4e", 0, 0.1281, 0.25], ["Nb", "4e", 0, 0.6097, 0.25], ["O", "8f", 0.1649, 0.2879, 0.663], ["O", "8f", 0.2499, 0.0322, 0.7934]], "relaxed_in": "r²SCAN", "starting_structure": "a calculated one from the Materials Project"}, "ground_state": {"method": "r²SCAN", "program": "our DFT code", "energy_above_hull_meV_per_atom": 0, "magnetic_order_without_4f_moments": "none"}, "notes_on_the_results": {"notes": ["The second strongest line, at 660 cm⁻¹, is 93% as strong as the strongest, so a small error could make them change places.", "The Born charges, as means over directions and each element's atoms, are 4.24 for Tm, 5.49 for Nb and −2.43 for O. A line's dipole needn't follow from the mean Born charges, since their principal values run from −4.01 to −1.38 for O."]}, "run_times": {"this_property": ["Our DFT code, r²SCAN DFPT Γ-point phonons, permittivity and Born charges with their ground state (12 atoms, 75 k-points, 144-point k-mesh for the field's response in a reduced basis, 768-point k-mesh for the sum of the electric susceptibility): 3.4 min on 16 vCPUs (AMD EPYC)."]}}